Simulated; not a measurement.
{"formula": "Sc3Co2Ge3", "space_group": "Cmcm", "property": "optical response and colour of a metal", "method": {"name": "r²SCAN", "program": "dft", "known_error": "In our tests on 21 metals, its reflectance near 633 nm missed the measured one by 4 percentage points in the median, but by 19 to 28 in copper, TiN and AuAl₂, and in an earlier test by 38 in VN."}, "notes": ["The spectrum is that of independent particles, without local fields or spin–orbit coupling. The free electrons' damping isn't calculated, but taken as 0.1 eV. The transitions between bands are smeared by 0.1 eV, and their lifetimes, which would smooth peaks and dips, are left out.", "A reflectance is a flat surface's at normal incidence, and the colour is that of its mirror reflection in daylight. They and ε are means over polarisations. The film is free-standing and has that mean ε, and the sunlight is AM1.5G. The sphere is far smaller than the wavelength, and a value for a range is a mean over photon energy.", "These are the figures of the magnetic order that is given, and can change much with that order. The plasma energy and colour can be far off if the moments are false.", "The lowest plasmon is taken as the first energy at which ε₁ rises through zero with an ε₂ under 2, or under 5 if that zero is sharp. The strongest peak of energy loss can lie far higher. Over 8 eV ε₁ often grazes zero, so the plasmon can be many eV wide, and another zero could have counted. Its energy hasn't been tested against measurement.", "The remaining notes are on the crystal's structure and ground state.", "r²SCAN puts the magnetic metals Cr, Fe and Co too low in energy beside many of their compounds, so one that has been made can seem unstable, most of all where that element is among its competing phases.", "r²SCAN can give a metal moments that are too large, or that the real one lacks, and can choose the wrong order."], "values": {"unscreened_plasma_energy_of_free_electrons_eV": 1.89, "least_unscreened_plasma_energy_over_polarisations_eV": 1.07, "polarisation_of_plasmon_and_onset": "along a", "lowest_plasmon_eV": 16.97, "interband_onset_eV": null, "reflectance_percent": {"450 nm": 44, "550 nm": 44, "633 nm": 49, "650 nm": 50}, "permittivity_at_633_nm": {"ε1": 2.6, "ε2": 18}, "interband_ε2": {"0.5 eV": 33, "0.75 eV": 27, "1 eV": 33, "1.25 eV": 25, "1.5 eV": 25, "2 eV": 17, "3 eV": 14, "5 eV": 9.1}, "colour_CIELAB": {"L*": 73, "a*": 3, "b*": 2, "C*": 4}, "sunlight_absorbed_by_an_opaque_piece_percent": 49, "daylight_through_a_10_nm_film_percent": 30, "width_of_hyperbolic_range_eV": 0.0, "absorption_of_a_small_sphere_in_water_um2_per_um3": {"400 to 700 nm": 14, "700 to 1350 nm": 4.7}, "mean_interband_ε2_from_800_to_2500_nm": 29}, "structure": {"cell": {"a": 4.029, "b": 9.962, "c": 13.129}, "sites": [["Sc", "4c", 0, 0.1429, 0.25], ["Sc", "8f", 0, 0.4179, 0.1108], ["Co", "8f", 0, 0.2873, 0.5874], ["Ge", "4c", 0, 0.8413, 0.25], ["Ge", "8f", 0, 0.116, 0.0429]], "relaxed_in": "r²SCAN", "starting_structure": "a measured one from the Crystallography Open Database"}, "ground_state": {"method": "r²SCAN", "program": "dft", "energy_above_hull_meV_per_atom": 12, "magnetic_order": "antiferromagnetic"}, "notes_on_the_results": {"notes": ["The free electrons' plasma energy is 1.89 eV (2.8 along a, 1.1 along b and 1.2 along c). The plasmon is given for light polarised along a, where the crystal conducts best. That polarisation's ε₁ first rises through zero at 0.45 eV, but with an ε₂ of 37 that is too damped to count as a plasmon. The lowest zero that is sharp, or has little loss, is the plasmon at 16.97 eV.", "For light polarised along a, the ε₂ of the transitions between bands is already over 1 at 0.3 eV, the lowest energy that is looked at, so no onset is given. A clear window, in which it stays under 1 just above the plasmon, is looked for only where the plasmon lies under 5 eV.", "At 633 nm, depending on the polarisation, it reflects 51% along a, 50% along b and 47% along c, a contrast of 3 points by the unrounded values.", "The absorption of a small sphere of it in water has no strong, clear peak between 0.5 and 5 eV, but rises to 49 μm² per μm³ by 5 eV. The sphere's plasmon needs ε₁ near −3.5 and a small ε₂.", "From 5.34 eV to 5.71 eV, ε₁ is negative for one polarisation and positive for another, and that is the widest of several such stretches. But to count as hyperbolic it has to be larger in size than ε₂ in both, and no such range is 0.05 eV wide. Within that stretch it comes nearest at 5.45 eV, where ε is −0.81 + 11i along a, 0.04 + 8.6i along b and 0.64 + 8.7i along c."]}, "run_times": {"this_property": ["r²SCAN single point with independent-particle optics (32 atoms, 192 k-points, 256 empty bands, spin-polarised): 3.7 h on 16 vCPUs (AMD EPYC)."]}}